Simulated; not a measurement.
{"material": "amorphous Si₁₄Ge₁₃Te₆₁Se₁₂", "family": "selector and phase-change alloys", "design": {"base": "Te", "second": "Se", "second_percent": 12, "third": "Ge", "third_percent": 13, "fourth": "Si", "fourth_percent": 14}, "nominal_atomic_percent": {"Ge": 13.0, "Se": 12.0, "Si": 14.0, "Te": 61.0}, "method": "A learned potential (a NEP) cooled 6 melts of about 100 atoms (starting temperature 1200 K) at 0.7 K/ps, under 0.3 GPa, and another, PET-MAD, annealed them. r²SCAN+rVV10 then relaxed each glass's atoms and volume at 0 K. The melts were cooled under a load, which was chosen to bring six trial glasses near their measured densities. So fast a quench leaves more disorder than a real glass has, and the composition may really crystallise or unmix. VASP then calculated the cells in r²SCAN+rVV10 at one k-point, without spin. A cell counts as relaxed if no force is over 0.15 eV/Å. A learned potential proposes how the ions follow a strain or a field, and directions in which it slides are pinned. That can leave one cell's modulus a fifth too high. The moduli are Voigt's averages, an upper bound. Neighbours are counted within 0.4 Å of the sum of their covalent radii but not across four-membered rings, and their means are over the atoms. The mean bond length averages each kind of bond's median. The formation energy is from the elements' crystals and molecules, whose runs had their own cutoff and k-meshes, with no correction. The electrons' responses are plain r²SCAN's. The spectrum is of independent electrons on a finer mesh, with the empty bands raised by HSE06's shift. Tauc's line is fitted where α is 100,000 to 400,000 per cm. The index is at 1550 nm, from that spectrum alone. The index leaves out the defects' absorption, below the Tauc gap or under 0.25 eV in r²SCAN. A nearly gapless cell's index can be a fifth from the others'.", "check_against_measurements": {"summary": "Against measurements on chalcogenide films and glasses, this method's mean error, and its root-mean-square error in a change, were: density 3% low and 4% (32 cases, and 1 with no value); Young's modulus 14% low and 20% (32 cases); index 7% high and 11% (18 cases); dielectric constant κ 4% high and 24% (8 cases, and 2 with no value); Tauc gap 22% low and 29% (27 cases). Over amorphous materials of all sorts, they were 1% high and 2% for 50 bond lengths, and 1% high and 13% for 53 coordination numbers. Between like materials the Tauc gap did no better than predicting no change. There were too few cases to judge dielectric constant κ. No formation energy or thermal conductivity was compared.", "properties": {"density": {"bar": "met", "least_change_taken_as_resolved": "10%"}, "Young's modulus": {"bar": "missed, with an error in a change of 20%, against a bar of 13% and 44% for predicting no change", "least_change_taken_as_resolved": "22%"}, "refractive index": {"bar": "missed, with an error in a change of 11%, against a bar of 3.5% and 22% for predicting no change", "least_change_taken_as_resolved": "13%"}, "mean bond length": {"bar": "missed, with an error in a change of 2.7% among films, against a bar of 2% and 22% for predicting no change", "least_change_taken_as_resolved": "4%"}, "mean coordination number": {"bar": "missed, with an error in a change of 13% (15% among films), against a bar of 10% and 69% for predicting no change", "least_change_taken_as_resolved": "17%"}}, "failed": {"Tauc gap, between like materials": "an error in a change of 29%, against a bar of 9% and 24% for predicting no change"}}, "remarks": ["Tauc's line is fitted to the cells' mean r²SCAN spectrum of independent electrons, raised by that much, where α is 100,000 to 400,000 cm⁻¹."], "density_g_per_cm3": {"mean": 4.874, "standard_error": 0.028, "cells": 6}, "youngs_modulus_gpa": {"mean": 18.081, "standard_error": 0.889, "cells": 6}, "refractive_index": {"mean": 3.645, "standard_error": 0.113, "cells": 4}, "static_dielectric_constant": {"mean": 17.09, "standard_error": 0.661, "cells": 2}, "tauc_gap_ev": {"mean": 0.755, "standard_error": 0.05, "cells": 4}, "mean_coordination": {"mean": 2.593, "standard_error": 0.022, "cells": 6}, "mean_bond_length_angstrom": {"mean": 2.581, "standard_error": 0.004, "cells": 6}, "formation_energy_ev_per_atom": {"mean": -0.018, "standard_error": 0.002, "cells": 6}, "reuss_lower_bound_on_youngs_modulus_gpa": 15.968, "neighbours": {"Ge": {"Ge": {"number": 0.205, "median_distance_angstrom": 2.567}, "Se": {"number": 0.513, "median_distance_angstrom": 2.415}, "Si": {"number": 0.064, "median_distance_angstrom": 2.434}, "Te": {"number": 3.026, "median_distance_angstrom": 2.63}}, "Se": {"Ge": {"number": 0.556, "median_distance_angstrom": 2.415}, "Si": {"number": 1.389, "median_distance_angstrom": 2.295}, "Te": {"number": 0.056, "median_distance_angstrom": 2.76}}, "Si": {"Ge": {"number": 0.06, "median_distance_angstrom": 2.434}, "Se": {"number": 1.19, "median_distance_angstrom": 2.295}, "Si": {"number": 0.214, "median_distance_angstrom": 2.34}, "Te": {"number": 2.536, "median_distance_angstrom": 2.532}}, "Te": {"Ge": {"number": 0.645, "median_distance_angstrom": 2.63}, "Si": {"number": 0.582, "median_distance_angstrom": 2.532}, "Te": {"number": 0.891, "median_distance_angstrom": 2.805}}}, "spectrum": {"note": "Near and below the gap it includes the defect states that so fast a quench leaves.", "photon_energy_ev": [0.3, 0.8, 1.3, 1.8, 2.3, 2.8, 3.3, 3.8], "epsilon_2": [0.0, 1.97, 4.078, 7.581, 9.467, 10.257, 9.426, 8.945]}, "notes_on_the_results": {"remarks": ["Cell 2 gave no response to a field. Its gap in r²SCAN is under 0.25 eV, which is too narrow for a finite field.", "Cell 3 gave no response to a field. Its gap in r²SCAN is under 0.25 eV, which is too narrow for a finite field.", "HSE06's highest filled and lowest empty levels at Γ, which may be a defect's, lie 1.08, 0.44, 0.12, 0.83 eV apart in the cells. It puts the six levels on each side of the gap 0.37 eV further apart, on average, than r²SCAN does.", "The cells' own indices are 3.422, 3.910, 3.499, 3.740, and those cells' mean density is 4.870 g/cm³.", "These cells' mean spectrum absorbs at the index's wavelength (α is about 20,000 cm⁻¹), so that figure is the real part."]}, "run_times": ["melt and quench on a learned NEP in LAMMPS, and an anneal on PET-MAD-S 1.6, 6 runs (100 atoms): 675 to 1,459 s each on 4 vCPUs (AMD EPYC, Intel Xeon).", "r²SCAN+rVV10 relaxation in VASP, 6 runs (100 atoms): 769 to 1,402 s each on 16 vCPUs (AMD EPYC, Intel Xeon).", "r²SCAN response to a field in VASP, 2 runs (100 atoms): 1,518 to 1,763 s each on 16 vCPUs (Intel Xeon).", "r²SCAN+rVV10 force constants in VASP, 2 runs (100 atoms): 580 to 800 s each on 16 vCPUs (Intel Xeon).", "r²SCAN+rVV10 elastic constants in VASP, 6 runs (100 atoms): 753 to 1,053 s each on 16 vCPUs (AMD EPYC, Intel Xeon).", "HSE06 levels in VASP, 4 runs (100 atoms): 147 to 191 s each on 16 vCPUs (AMD EPYC, Intel Xeon).", "r²SCAN optical spectrum in VASP, 4 runs (100 atoms): 435 to 524 s each on 16 vCPUs (AMD EPYC, Intel Xeon).", "r²SCAN response to a field in VASP, with no result, 2 runs: 70 to 72 s each on 16 vCPUs (Intel Xeon)."]}